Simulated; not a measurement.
{"formula": "RuAsP", "space_group": "Pmn2_1", "property": "piezoelectric response", "method": {"name": "r²SCAN, from the Berry phases and stresses of strained cells, the Born charges and the vibrations at Γ, at 0 K", "program": "dft", "known_error": "In our tests of r²SCAN on three crystals like wurtzite, d₃₃ was 2 to 20% from the measured one, and a soft crystal's coefficients, or those whose electrons' and atoms' parts largely cancel, can be much further off."}, "notes": ["The coefficients are the independent ones of one domain, in Voigt's notation, with x along a and y in the plane of a and b. e is for a held strain, and d for a free crystal. Both change sign in the inverted crystal."], "values": {"largest_longitudinal_e_C_per_m2": 0.14, "largest_longitudinal_d_pC_per_N": 0.6, "largest_shear_d_pC_per_N": 1.2, "size_of_hydrostatic_d_pC_per_N": 0.6, "largest_longitudinal_g_mV_m_per_N": 2.1, "largest_thickness_coupling_k2_percent": 0.0, "largest_shear_thickness_coupling_k2_percent": 0.0, "largest_clamped_film_e31f_C_per_m2": 0.16, "largest_harvesting_figure_GPa": 0.1, "e_C_per_m2": {"e15": -0.11, "e24": 0.0, "e31": -0.15, "e32": -0.15, "e33": 0.02}, "d_pC_per_N": {"d15": -1.2, "d24": 0.0, "d31": -0.4, "d32": -0.3, "d33": 0.2}, "elastic_constants_GPa": {"C11": 296, "C12": 119, "C13": 42.6, "C22": 363, "C23": 110, "C33": 446, "C44": 160, "C55": 89.7, "C66": 167}}, "structure": {"cell": {"a": 2.947, "b": 5.284, "c": 6.049}, "sites": [["Ru", "2a", 0, 0.2332, 0], ["As", "2a", 0, 0.4119, 0.3769], ["P", "2a", 0, 0.0772, 0.6367]], "relaxed_in": "r²SCAN", "starting_structure": "a calculated one from the Open Quantum Materials Database"}, "ground_state": {"method": "r²SCAN", "program": "dft", "energy_above_hull_meV_per_atom": 6, "magnetic_order": "none"}, "notes_on_the_results": {"notes": ["The longitudinal e is largest in size along (x, y, z) = (0.82, 0.00, 0.57), at −0.14 C/m². Of that, −0.06 comes from the electrons with the atoms held, and −0.08 from the atoms' shifts, to which the vibration at 282 cm⁻¹ (78% P and 22% Ru, by kinetic energy) gives −0.30.", "A plate's most nearly longitudinal thickness vibration has a coupling k² of under 0.1%, however the plate is cut. A shear thickness vibration's k² is under 0.1% in any cut.", "In a film that its substrate holds in the plane, the transverse coefficient e₃₁,f, which is the charge on its faces for a stretch in the plane, is up to 0.16 C/m² in size, with the film's normal along c. With that normal, e₃₁,f is −0.16 C/m² for a stretch along (x, y, z) = (0.00, 1.00, 0.00), against −0.15 for one across that. Of the −0.16, −0.08 comes from the electrons with the atoms held, and −0.08 from the atoms' shifts, to which the vibration at 396 cm⁻¹ (87% P and 11% Ru, by kinetic energy) gives −0.49. The harvesting figure e₃₁,f²/ε is up to 0.10 GPa, with the normal along c, where the film's relative permittivity is 27.9.", "In size, the largest longitudinal d is 0.6 pC/N, along (x, y, z) = (0.83, 0.00, 0.55). The largest voltage coefficient g of a plate with electrodes on its faces, which is d over the free crystal's permittivity, both along its normal, is 2.1 mV m/N, along (x, y, z) = (0.82, 0.00, 0.57). The largest shear coefficient of any cut is 1.2 pC/N in size, with the field along a, and the shear in a plane that contains the field. The hydrostatic coefficient, which is the polarisation that an equal pressure on all sides gives, is 0.6 pC/N in size. For a field along the polar axis, in whichever sense gives the larger result, the least of the three principal strain coefficients is −0.2 pC/N. That is no further from zero than its error of 0.8 pC/N, so its sign isn't settled.", "The remaining notes are on the crystal's structure and ground state.", "At its size, the gap in r²SCAN is typically 20 to 40% too narrow, by our tests, and can be under half the real one."]}, "run_times": {"this_property": ["r²SCAN DFPT Γ-point phonons, permittivity and Born charges with their ground state (6 atoms, 270 k-points, further k-points of its own for the field's response): 35 s on 16 vCPUs (AMD EPYC).", "r²SCAN single point with Berry-phase polarisation, 7 runs (6 atoms, 462 k-points): 14 to 20 s each on 4 vCPUs (AMD EPYC), summing to 2.1 min.", "Together these used 18 vCPU-minutes."]}}